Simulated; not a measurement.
{"formula": "Hf2ZrNiPd3As4", "space_group": "Pm", "property": "plasma frequency and Fermi velocity", "method": {"name": "r²SCAN", "program": "The DFT code and BoltzTraP2 26.3.1", "known_error": "In our tests on 28 metals, its plasma frequencies missed the measured ones by 13% in the median and were mostly too high, most of all in the magnets Fe and FeSn, at 1.7 and 2.6 times the measured."}, "notes": ["BoltzTraP2 interpolated the bands from 774 irreducible k-points. The sums over the Fermi surface are at 300 K, without spin–orbit coupling. The plasma frequency is Drude's, unscreened. All electrons are taken to have one mean free path λ, which isn't calculated. Correlations that make electrons heavier are left out."], "caution": "Some of these results are doubtful; see the notes after them.", "values": {"plasma_frequency_eV": 1.06, "rms_fermi_velocity_1e5_m_per_s": 3.02, "resistivity_times_mean_free_path_1e-16_ohm_m2": 138, "lowest_plasma_frequency_eV": 0.88, "highest_plasma_frequency_eV": 1.16, "resistivity_times_mean_free_path_along_best_axis_1e-16_ohm_m2": 106, "resistivity_times_mean_free_path_along_worst_axis_1e-16_ohm_m2": 204}, "structure": {"cell": {"a": 6.55, "b": 3.86, "c": 7.644, "beta": 91.83}, "sites": [["Hf", "1a", 0, 0, 0], ["Hf", "1b", 0.4323, 0.5, 0.4998], ["Zr", "1a", 0.5042, 0, 0.8748], ["Ni", "1b", 0.8147, 0.5, 0.7482], ["Pd", "1a", 0.1094, 0, 0.62], ["Pd", "1a", 0.6031, 0, 0.2586], ["Pd", "1b", 0.3276, 0.5, 0.1291], ["As", "1a", 0.1881, 0, 0.3087], ["As", "1a", 0.7204, 0, 0.5763], ["As", "1b", 0.2048, 0.5, 0.8113], ["As", "1b", 0.7312, 0.5, 0.0588]], "relaxed_in": "r²SCAN", "starting_structure": "a calculated one from the Open Quantum Materials Database"}, "ground_state": {"method": "r²SCAN", "program": "dft", "energy_above_hull_meV_per_atom": 20, "magnetic_order": "none"}, "notes_on_the_results": {"notes": ["The plasma frequency is 1.16 eV along b, 1.11 at 15° from [101] and 0.88 at 7° from [10−1], with a root mean square of 1.06. On their own k-mesh, these sums have 0.083 states per eV and atom at the Fermi level.", "The resistivity times λ is 106 × 10⁻¹⁶ Ω m² along b, 135 at 17° from [101] and 204 at 8° from [10−1], with a harmonic mean of 138.", "In this method it has few carriers, whose number rests on a slight overlap of the bands, so these figures are only rough."]}, "run_times": {"this_property": ["r²SCAN single point with band energies, 5 runs (11 atoms, 240 k-points): from 14 s (bands at 109 k-points) to 74 s (bands at 299 k-points) on 16 vCPUs, summing to 3.8 min.", "BoltzTraP2, band interpolation and Boltzmann transport, 3 runs (11 atoms, 4 bands): from 2 s (299 irreducible k-points) to 4 s (774 irreducible k-points) on 4 vCPUs (Intel Xeon), summing to 9 s.", "Together these used 61 vCPU-minutes."]}}